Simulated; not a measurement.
{"formula": "Ag5Cr2F12", "space_group": "C2/m", "property": "magnetic ground state among collinear orders", "method": {"name": "r²SCAN+U (U = 1 eV on Cr)", "program": "dft", "known_error": "On oxides and halides with a U in our tests, it told rightly whether a magnet has a net moment or is an antiferromagnet in 158 of 184, missed measured ordered moments by 0.3 μB on average, and gave an order to 10 of 11 that really have none. Its competing phases and elements may have used one too. Put on one zero, their energies agreed within 0.13 meV per atom in nine of ten, but about one magnetic run in fifty ended in another state."}, "notes": ["The moments are spins alone, and a site's is that within a sphere whose radius is about 0.4 of its atom's shortest bond.", "A label such as Ag1 counts that element's sites, in the structure's order."], "caution": "Some of these results are doubtful; see the notes after them.", "values": {"magnetic_order": "antiferromagnetic", "kind_of_order_is_decided_in_this_method": true, "net_moment_μB_per_formula_unit": 0.0, "site_moments_μB": {"Ag1": [0.45, -0.45], "Cr": [2.37, -2.37], "F3": [0.08, -0.08]}, "list_of_orders": [{"order": "the ground state's order (spins opposed in all of the Cr–Cr pairs at 2.99 Å, none at 3.01 Å, all of the Ag1–Cr pairs at 4.00 Å and half at 6.50 Å)", "energy_meV_per_magnetic_atom": -4.6}, {"order": "spins opposed in all of the Cr–Cr pairs at 2.99 Å, none at 3.01 Å, half of the Ag1–Cr pairs at 4.00 Å and half at 6.50 Å", "energy_meV_per_magnetic_atom": -4.1}, {"order": "spins opposed in all of the Cr–Cr pairs at 2.99 Å, none at 3.01 Å, none of the Ag1–Cr pairs at 4.00 Å and half at 6.50 Å", "energy_meV_per_magnetic_atom": -3.7}, {"order": "parallel spins", "energy_meV_per_magnetic_atom": 0}]}, "structure": {"cell": {"a": 12.905, "b": 6.003, "c": 7.413, "beta": 108.7}, "sites": [["Ag", "2a", 0, 0, 0], ["Ag", "4i", 0.3014, 0, 0.6885], ["Ag", "4i", 0.2879, 0, 0.1035], ["Cr", "4h", 0, 0.2507, 0.5], ["F", "4i", -0.005, 0, 0.3326], ["F", "4i", 0.5047, 0, 0.6722], ["F", "8j", 0.131, 0.2361, 0.0569], ["F", "8j", 0.153, 0.2606, 0.5739]], "relaxed_in": "r²SCAN+U (U = 1 eV on Cr)", "starting_structure": "a calculated one from the Alexandria database"}, "ground_state": {"method": "r²SCAN+U", "program": "dft", "energy_above_hull_meV_per_atom": 51}, "notes_on_the_results": {"notes": ["By their coarse meshes of k-points, the list's energies can be several meV off.", "Spins are opposed in all of the Cr–Cr pairs at 2.99 Å and in none at 3.01 Å. The spins form alternating (110) layers, 1.4 to 2.7 Å apart.", "This is the lowest state found from 22 collinear starts. The list's distances and energies, per magnetic atom, are from rougher runs with fewer k-points, on the structure relaxed from parallel spins. With the full k-points, and relaxed only where that promised a gain, this state lies 4.6 meV per magnetic atom below parallel spins. Relaxing this order promised next to no gain, so its structure is the one to which the parallel start relaxed. The list leaves out further states, from −3.2 up. The atoms that count as magnetic here are 1/5 of the Ag and all of the Cr.", "The crystal has moments on Ag, which has no U, and in our tests on such compounds the gap in r²SCAN+U was typically a third of HSE06's."]}}